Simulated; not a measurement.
{"formula": "LaMoO4Cl", "space_group": "C2/m", "property": "electric field gradients and quadrupole couplings", "method": {"name": "r²SCAN", "program": "dft", "known_error": "In our tests on 74 crystals, 83 quadrupole couplings of various elements lay typically 10% from the measured ones, and within 25% four times in five, though small ones can be far off."}, "notes": ["The gradients are for atoms at rest. Vzz is the tensor's principal value of largest size. A coupling is the size of eQVzz/h, for the isotope's tabulated quadrupole moment Q (Stone, IAEA, INDC(NDS)-0833, 2021). A site's number counts its element's sites in the structure's order.", "The remaining notes are on the crystal's structure and ground state.", "In a wide-gap oxide of Ti, V, Nb, Ta, Mo or W, the gap in r²SCAN is typically 0 to 15% below the measured edge of absorption, by our tests."], "caution": "Some of these results are doubtful; see the notes after them.", "values": {"sites": {"La": {"Vzz_1e21_V_per_m2": 2.95, "asymmetry": 0.2, "isotope": "139La", "quadrupole_coupling_size_MHz": 14.7, "highest_NQR_line_MHz": 3.13}, "Mo": {"Vzz_1e21_V_per_m2": 7.2, "asymmetry": 0.23, "isotope": "95Mo", "quadrupole_coupling_size_MHz": 3.83, "highest_NQR_line_MHz": 1.14}, "O1": {"Vzz_1e21_V_per_m2": -2.48, "asymmetry": 0.82, "isotope": "17O", "quadrupole_coupling_size_MHz": 1.54, "highest_NQR_line_MHz": 0.419}, "O2": {"Vzz_1e21_V_per_m2": 2.36, "asymmetry": 0.96, "isotope": "17O", "quadrupole_coupling_size_MHz": 1.46, "highest_NQR_line_MHz": 0.389}, "O3": {"Vzz_1e21_V_per_m2": -3.03, "asymmetry": 0.82, "isotope": "17O", "quadrupole_coupling_size_MHz": 1.87, "highest_NQR_line_MHz": 0.51}, "Cl": {"Vzz_1e21_V_per_m2": 2.7, "asymmetry": 0.34, "Vzz_axis": "at 40° to its shortest bond (to La)", "isotope": "35Cl", "quadrupole_coupling_size_MHz": 5.33, "highest_NQR_line_MHz": 2.72}}}, "structure": {"cell": {"a": 10.615, "b": 7.593, "c": 7.087, "beta": 106.29}, "sites": [["La", "4i", 0.2234, 0, 0.1213], ["Mo", "4i", 0.3634, 0, 0.7355], ["O", "4i", 0.2942, 0, 0.481], ["O", "4i", 0.4655, 0, 0.2102], ["O", "8j", 0.1922, 0.3182, 0.1491], ["Cl", "4i", 0.0149, 0, 0.7626]], "relaxed_in": "r²SCAN", "starting_structure": "a calculated one from the Open Quantum Materials Database"}, "ground_state": {"method": "r²SCAN", "program": "dft", "energy_above_hull_meV_per_atom": 21, "magnetic_order": "none"}, "notes_on_the_results": {"notes": ["By Löwdin's projections, Cl's p orbital along the axis of Vzz holds 1.78 electrons, and the two across it 1.86 each on average. These counts move charge from anions to cations, so they compare only between sites with like neighbours, and to about 0.03 electron. In our tests an imbalance of under 0.2 electron followed the gradient poorly.", "Where the asymmetry is near 1, Vzz's sign and axis say little.", "The remaining notes are on the crystal's structure and ground state.", "The crystal lies 21 meV per atom above another structure of this formula, one from the Materials Project in space group P2_1/c."]}, "run_times": {"this_property": ["r²SCAN single point with electric field gradients (14 atoms, 144 k-points): 35 s on 4 vCPUs (Intel Xeon).", "r²SCAN single point (14 atoms, 144 k-points): 53 s on 4 vCPUs (Intel Xeon).", "Together these used 5.9 vCPU-minutes."]}}